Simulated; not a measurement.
{"material": "amorphous HfO₂ on InGaP₂", "family": "amorphous insulators on silicon, germanium and other cubic channels", "design": {"channel": "InGaP2", "host": "Hf", "guest": "Hf", "share": 0.3, "nitrogen": 0}, "what": "one periodic stack of amorphous HfO₂ and InGaP₂(001), with two interfaces", "formula": "Ga24Hf42In24O96P40", "method": "A stack is periodic, with two abrupt interfaces on InGaP₂(001), and has no native oxide, interlayer, hydrogen or fixed charge. Both of the channel's faces end in Ga and In. The insulator has just enough extra anions to take the electrons of the faces' cut bonds. The channel is an unstrained, ordered cell of eight atoms, and not a random alloy. The insulator was melted and quenched between the faces by the learned potential PET-MAD, with every mass set to 25 u, under restraints that keep the channel whole, its back bonds free of anions, the anions apart and the film unpolarised. Then r²SCAN relaxed it for up to about eight steps at one k-point, with the channel's inner planes held, and lined up the two sides by the potentials at their atoms. The insulator's edges are medians over 6 cells of the glass alone, which PET-MAD quenched and r²SCAN relaxed. They are from PBE0 with 1/ε∞ of exact exchange, in one snapshot of PET-MAD's zero-point and 300 K vibrations. The channel's edges are HSE06's at r²SCAN's lattice, with the valence edge raised as spin–orbit coupling raises r²SCAN's. The code is our DFT code, but for the channel's lattice and spin–orbit shift and the glass's ε∞, which are VASP's.", "check_against_measurements": {"summary": "This method failed its check, against internal photoemission from one group on 12 channels and photoemission from seven groups on silicon. Between channels, a change in the insulator's conduction edge over the channel's valence edge was 0.68 eV off (root mean square), where 0.5 was allowed and predicting no change gives 0.70. A change of insulator was 0.69 eV off for electrons, against 0.64, and 0.87 for holes, against 0.92. Without silica, both were about twice as far off as predicting no change. Against internal photoemission, the conduction edges of insulators other than silica lay 0.5 eV too low on silicon, on average, and 0.5 eV too high on germanium. Barriers for holes were 0.7 eV too high on average, and Al₂O₃'s and HfO₂'s on silicon 0.9 to 2.3 eV too high. Nine of the alloy channels weren't compared, SiGe among them. The channel's gap, which the barrier for electrons subtracts, is unchecked, as are the density, the permittivity and the bonds.", "properties": {}}, "caveats": ["The potential feels no long-range field, and it sets where the ions near the interface end up, and so the interface's dipole. Melting eight pairs again in r²SCAN moved their mean barriers by up to 0.7 eV, and the standard errors leave that out.", "A stack has a gap if r²SCAN gives it over 0.3 eV at its one k-point. The others are averaged in, and the mean is unsound if they are the majority.", "By our own rule, a cell is partly crystallised if its cations' strongest Bragg peak is over half a perfect crystal's. Glassy ones have 0.15 to 0.4 of it, and some lie between.", "The hybrid's gaps of these glasses can miss those of real films by about 2 eV either way. Silica's is 9.9 eV against a measured 8.9 (Afanas'ev and Stesmans, 2000)."], "this_stack": {"electron_barrier_ev": 2.083, "hole_barrier_ev": 2.408, "r2scan_gap_at_one_k_point_ev": 2.005}, "mean_of_all_stacks": {"electron_barrier_ev": 2.104, "hole_barrier_ev": 2.387, "percent_with_a_gap": 100.0}, "partly_crystallised": false, "strongest_bragg_peak_of_the_cations": 0.247, "mean_atom_of_the_channel_faces": {"bonds_to_insulator_anions": 2.125, "bonds_to_insulator_cations": 0.062, "bonds_along_the_face": 0.0, "share_with_under_four_bonds": 0.0}, "largest_force_left_ev_angstrom": 0.073, "quench_ps": 13.8, "structure_from_learned_potential": {"lattice_angstrom": [[11.355, 0.0, 0.0], [0.0, 11.355, 0.0], [0.0, 0.0, 31.619]], "sites_fractional": [["Ga", 0.0121, 0.0189, 0.4451], ["In", 0.2642, 0.258, 0.4583], ["Ga", 0.0156, 0.4936, 0.4471], ["In", 0.2234, 0.7425, 0.4468], ["Ga", 0.5333, 0.9945, 0.4536], ["In", 0.7676, 0.2508, 0.4599], ["Ga", 0.5061, 0.5006, 0.4517], ["In", 0.7276, 0.7282, 0.4508], ["P", 0.1325, 0.372, 0.4034], ["P", 0.3989, 0.1248, 0.4135], ["P", 0.1135, 0.8826, 0.4011], ["P", 0.3829, 0.6289, 0.4075], ["P", 0.6202, 0.3727, 0.4072], ["P", 0.8864, 0.1393, 0.4033], ["P", 0.6174, 0.8673, 0.4025], ["P", 0.8847, 0.6215, 0.4079], ["Ga", 0.0055, 0.2552, 0.3592], ["In", 0.2603, 0.0086, 0.3613], ["Ga", 0.9968, 0.7506, 0.3596], ["In", 0.2553, 0.5045, 0.3588], ["Ga", 0.5044, 0.253, 0.362], ["In", 0.7537, 0.004, 0.3607], ["Ga", 0.4968, 0.7484, 0.3593], ["In", 0.7483, 0.4976, 0.3603], ["P", 0.1144, 0.125, 0.3142], ["P", 0.3856, 0.375, 0.3142], ["P", 0.1144, 0.625, 0.3142], ["P", 0.3856, 0.875, 0.3142], ["P", 0.6144, 0.125, 0.3142], ["P", 0.8856, 0.375, 0.3142], ["P", 0.6144, 0.625, 0.3142], ["P", 0.8856, 0.875, 0.3142], ["Ga", 0.0, 0.0, 0.2693], ["In", 0.25, 0.25, 0.2693], ["Ga", 0.0, 0.5, 0.2693], ["In", 0.25, 0.75, 0.2693], ["Ga", 0.5, 0.0, 0.2693], ["In", 0.75, 0.25, 0.2693], ["Ga", 0.5, 0.5, 0.2693], ["In", 0.75, 0.75, 0.2693], ["P", 0.1144, 0.375, 0.2244], ["P", 0.3856, 0.125, 0.2244], ["P", 0.1144, 0.875, 0.2244], ["P", 0.3856, 0.625, 0.2244], ["P", 0.6144, 0.375, 0.2244], ["P", 0.8856, 0.125, 0.2244], ["P", 0.6144, 0.875, 0.2244], ["P", 0.8856, 0.625, 0.2244], ["Ga", 0.0, 0.25, 0.1796], ["In", 0.25, 0.0, 0.1796], ["Ga", 0.0, 0.75, 0.1796], ["In", 0.25, 0.5, 0.1796], ["Ga", 0.5, 0.25, 0.1796], ["In", 0.75, 0.0, 0.1796], ["Ga", 0.5, 0.75, 0.1796], ["In", 0.75, 0.5, 0.1796], ["P", 0.1144, 0.125, 0.1347], ["P", 0.3856, 0.375, 0.1347], ["P", 0.1144, 0.625, 0.1347], ["P", 0.3856, 0.875, 0.1347], ["P", 0.6144, 0.125, 0.1347], ["P", 0.8856, 0.375, 0.1347], ["P", 0.6144, 0.625, 0.1347], ["P", 0.8856, 0.875, 0.1347], ["Ga", 0.0048, 0.9962, 0.0908], ["In", 0.2582, 0.2437, 0.0873], ["Ga", 0.0025, 0.4922, 0.0903], ["In", 0.259, 0.7436, 0.0881], ["Ga", 0.496, 0.0002, 0.091], ["In", 0.7581, 0.2469, 0.0878], ["Ga", 0.4998, 0.4957, 0.0893], ["In", 0.7553, 0.7437, 0.0911], ["P", 0.1166, 0.3691, 0.0459], ["P", 0.3909, 0.1099, 0.0386], ["P", 0.1187, 0.8714, 0.0446], ["P", 0.3926, 0.6166, 0.0398], ["P", 0.6093, 0.3653, 0.0442], ["P", 0.9016, 0.1177, 0.0441], ["P", 0.6044, 0.8642, 0.0508], ["P", 0.8836, 0.6133, 0.045], ["Ga", 0.0301, 0.2347, 0.9962], ["In", 0.236, 0.9976, 0.9933], ["Ga", 0.0152, 0.7308, 0.0052], ["In", 0.2353, 0.5041, 0.9995], ["Ga", 0.5338, 0.2117, 0.9957], ["In", 0.74, 0.9947, 0.0151], ["Ga", 0.5133, 0.7469, 0.9976], ["In", 0.7202, 0.5146, 0.0023], ["O", 0.6093, 0.3994, 0.7505], ["O", 0.1276, 0.066, 0.7498], ["Hf", 0.1162, 0.0711, 0.9009], ["O", 0.1306, 0.2861, 0.792], ["O", 0.5893, 0.1927, 0.8111], ["Hf", 0.3432, 0.5619, 0.8695], ["O", 0.2385, 0.3806, 0.7162], ["O", 0.6551, 0.6797, 0.9762], ["O", 0.6728, 0.0619, 0.4723], ["O", 0.4581, 0.1641, 0.5296], ["Hf", 0.3037, 0.4769, 0.5407], ["Hf", 0.8281, 0.8244, 0.736], ["Hf", 0.0485, 0.1673, 0.617], ["O", 0.2385, 0.6732, 0.9052], ["O", 0.7557, 0.9207, 0.953], ["Hf", 0.5288, 0.374, 0.8039], ["O", 0.4506, 0.2871, 0.8633], ["Hf", 0.4215, 0.7365, 0.8011], ["Hf", 0.2491, 0.2227, 0.7542], ["Hf", 0.5792, 0.3652, 0.9075], ["O", 0.6821, 0.7929, 0.7074], ["Hf", 0.0611, 0.6666, 0.8004], ["O", 0.9244, 0.3144, 0.964], ["Hf", 0.5284, 0.5425, 0.6203], ["Hf", 0.3606, 0.0518, 0.6508], ["Hf", 0.7538, 0.2257, 0.8376], ["O", 0.7248, 0.2404, 0.9033], ["Hf", 0.0713, 0.367, 0.8438], ["O", 0.3678, 0.3404, 0.7781], ["O", 0.198, 0.3379, 0.5147], ["O", 0.6397, 0.2938, 0.591], ["O", 0.0895, 0.8469, 0.7692], ["O", 0.1133, 0.6267, 0.977], ["Hf", 0.6911, 0.1486, 0.6203], ["O", 0.2365, 0.1649, 0.6265], ["O", 0.4763, 0.907, 0.503], ["O", 0.2464, 0.4161, 0.8602], ["O", 0.8722, 0.159, 0.5105], ["Hf", 0.1804, 0.9465, 0.5536], ["O", 0.7264, 0.7813, 0.8792], ["O", 0.4407, 0.5383, 0.811], ["O", 0.4544, 0.487, 0.9078], ["O", 0.9252, 0.9285, 0.4818], ["Hf", 0.4414, 0.1127, 0.8438], ["O", 0.0385, 0.4723, 0.9014], ["O", 0.1731, 0.7544, 0.6867], ["Hf", 0.6006, 0.3686, 0.69], ["Hf", 0.7801, 0.0792, 0.9232], ["Hf", 0.0732, 0.4484, 0.6062], ["O", 0.9228, 0.6801, 0.7501], ["O", 0.6603, 0.499, 0.6556], ["O", 0.0016, 0.3113, 0.5755], ["O", 0.7156, 0.9748, 0.6485], ["O", 0.09, 0.8238, 0.5797], ["Hf", 0.0701, 0.6993, 0.5329], ["Hf", 0.5466, 0.3124, 0.5391], ["O", 0.3118, 0.877, 0.8409], ["Hf", 0.3011, 0.2944, 0.9058], ["O", 0.429, 0.8186, 0.9564], ["Hf", 0.0288, 0.2462, 0.515], ["O", 0.9536, 0.7769, 0.9526], ["O", 0.9003, 0.3213, 0.8603], ["O", 0.6712, 0.0572, 0.5611], ["Hf", 0.2898, 0.5095, 0.7622], ["O", 0.5789, 0.8017, 0.7965], ["O", 0.2572, 0.9503, 0.6874], ["O", 0.6182, 0.6289, 0.5708], ["O", 0.6773, 0.2237, 0.6769], ["O", 0.9189, 0.9825, 0.7281], ["O", 0.5101, 0.092, 0.6194], ["O", 0.8679, 0.1711, 0.794], ["O", 0.4657, 0.9075, 0.6743], ["O", 0.3408, 0.8505, 0.7585], ["O", 0.5567, 0.8432, 0.582], ["O", 0.6604, 0.3917, 0.8478], ["O", 0.6697, 0.348, 0.5004], ["O", 0.0871, 0.0171, 0.8365], ["O", 0.3845, 0.639, 0.7376], ["O", 0.9071, 0.6514, 0.5434], ["Hf", 0.6106, 0.8252, 0.6505], ["O", 0.3287, 0.9691, 0.5859], ["O", 0.0426, 0.0053, 0.6484], ["Hf", 0.3351, 0.8221, 0.904], ["O", 0.3313, 0.0975, 0.7935], ["O", 0.1331, 0.5785, 0.7426], ["O", 0.0897, 0.3173, 0.651], ["O", 0.8548, 0.8996, 0.5683], ["O", 0.0172, 0.5086, 0.8143], ["O", 0.4132, 0.4141, 0.4905], ["O", 0.44, 0.7151, 0.866], ["Hf", 0.0882, 0.9272, 0.7035], ["O", 0.3508, 0.1833, 0.6959], ["Hf", 0.5166, 0.7361, 0.5282], ["O", 0.7047, 0.4395, 0.9431], ["Hf", 0.7701, 0.7336, 0.5654], ["O", 0.4757, 0.2629, 0.9449], ["O", 0.4719, 0.6867, 0.6519], ["O", 0.9486, 0.0706, 0.9191], ["Hf", 0.7801, 0.7473, 0.9357], ["O", 0.0038, 0.5551, 0.6478], ["O", 0.1026, 0.617, 0.4746], ["Hf", 0.8728, 0.4059, 0.9163], ["O", 0.2428, 0.6335, 0.8113], ["O", 0.2573, 0.3857, 0.954], ["O", 0.2496, 0.4259, 0.6054], ["O", 0.7046, 0.8096, 0.5112], ["O", 0.186, 0.8311, 0.5052], ["O", 0.1117, 0.131, 0.4731], ["O", 0.1361, 0.1366, 0.9682], ["Hf", 0.28, 0.3211, 0.6586], ["Hf", 0.877, 0.9283, 0.6299], ["Hf", 0.6743, 0.8934, 0.8376], ["Hf", 0.7931, 0.0005, 0.5155], ["O", 0.4461, 0.4051, 0.6598], ["O", 0.3686, 0.6443, 0.5333], ["O", 0.0315, 0.7243, 0.8586], ["O", 0.13, 0.2412, 0.8892], ["O", 0.58, 0.6317, 0.4784], ["O", 0.9526, 0.3735, 0.4801], ["O", 0.7603, 0.0504, 0.8608], ["O", 0.4548, 0.442, 0.5719], ["O", 0.8725, 0.1162, 0.6167], ["O", 0.314, 0.1134, 0.8889], ["Hf", 0.0338, 0.6497, 0.6976], ["O", 0.0869, 0.0962, 0.5594], ["O", 0.6663, 0.1279, 0.9777], ["O", 0.5343, 0.9777, 0.8624], ["O", 0.8216, 0.9022, 0.7954], ["O", 0.2082, 0.9312, 0.9301], ["O", 0.9467, 0.8105, 0.6819], ["O", 0.865, 0.5903, 0.924], ["Hf", 0.3499, 0.7845, 0.698], ["Hf", 0.2214, 0.9505, 0.7948], ["Hf", 0.0456, 0.6443, 0.9141], ["O", 0.1389, 0.5591, 0.5589], ["Hf", 0.9562, 0.0302, 0.7884], ["Hf", 0.4991, 0.0134, 0.5593], ["O", 0.7743, 0.7642, 0.6268]]}, "structure_after_r2scan": {"lattice_angstrom": [[11.355, 0.0, 0.0], [0.0, 11.355, 0.0], [0.0, 0.0, 31.619]], "sites_fractional": [["Ga", 0.0091, 0.0073, 0.4472], ["In", 0.2916, 0.2724, 0.462], ["Ga", 0.0166, 0.4916, 0.4466], ["In", 0.2261, 0.7375, 0.4458], ["Ga", 0.5292, 0.9975, 0.4501], ["In", 0.7728, 0.2664, 0.4593], ["Ga", 0.5063, 0.5066, 0.4497], ["In", 0.7288, 0.7326, 0.4509], ["P", 0.1365, 0.3661, 0.4052], ["P", 0.3963, 0.1277, 0.4118], ["P", 0.1122, 0.878, 0.4007], ["P", 0.3836, 0.6298, 0.4053], ["P", 0.6194, 0.3733, 0.4065], ["P", 0.8908, 0.1393, 0.4053], ["P", 0.618, 0.8672, 0.4012], ["P", 0.8849, 0.6224, 0.4081], ["Ga", 0.0071, 0.2538, 0.3598], ["In", 0.2569, 0.0074, 0.3615], ["Ga", 0.9963, 0.7496, 0.3593], ["In", 0.2529, 0.5016, 0.359], ["Ga", 0.5041, 0.253, 0.3611], ["In", 0.7564, 0.0063, 0.3614], ["Ga", 0.4984, 0.7492, 0.3583], ["In", 0.7491, 0.4991, 0.3603], ["P", 0.1144, 0.125, 0.3142], ["P", 0.3856, 0.375, 0.3142], ["P", 0.1144, 0.625, 0.3142], ["P", 0.3856, 0.875, 0.3142], ["P", 0.6144, 0.125, 0.3142], ["P", 0.8856, 0.375, 0.3142], ["P", 0.6144, 0.625, 0.3142], ["P", 0.8856, 0.875, 0.3142], ["Ga", 0.0, 0.0, 0.2693], ["In", 0.25, 0.25, 0.2693], ["Ga", 0.0, 0.5, 0.2693], ["In", 0.25, 0.75, 0.2693], ["Ga", 0.5, 0.0, 0.2693], ["In", 0.75, 0.25, 0.2693], ["Ga", 0.5, 0.5, 0.2693], ["In", 0.75, 0.75, 0.2693], ["P", 0.1144, 0.375, 0.2244], ["P", 0.3856, 0.125, 0.2244], ["P", 0.1144, 0.875, 0.2244], ["P", 0.3856, 0.625, 0.2244], ["P", 0.6144, 0.375, 0.2244], ["P", 0.8856, 0.125, 0.2244], ["P", 0.6144, 0.875, 0.2244], ["P", 0.8856, 0.625, 0.2244], ["Ga", 0.0, 0.25, 0.1796], ["In", 0.25, 0.0, 0.1796], ["Ga", 0.0, 0.75, 0.1796], ["In", 0.25, 0.5, 0.1796], ["Ga", 0.5, 0.25, 0.1796], ["In", 0.75, 0.0, 0.1796], ["Ga", 0.5, 0.75, 0.1796], ["In", 0.75, 0.5, 0.1796], ["P", 0.1144, 0.125, 0.1347], ["P", 0.3856, 0.375, 0.1347], ["P", 0.1144, 0.625, 0.1347], ["P", 0.3856, 0.875, 0.1347], ["P", 0.6144, 0.125, 0.1347], ["P", 0.8856, 0.375, 0.1347], ["P", 0.6144, 0.625, 0.1347], ["P", 0.8856, 0.875, 0.1347], ["Ga", 0.0018, 0.9997, 0.0902], ["In", 0.2544, 0.2473, 0.087], ["Ga", 0.9993, 0.4959, 0.0901], ["In", 0.2555, 0.7472, 0.0877], ["Ga", 0.493, 0.0035, 0.0904], ["In", 0.7544, 0.2504, 0.0876], ["Ga", 0.4979, 0.4983, 0.0888], ["In", 0.7516, 0.7474, 0.0907], ["P", 0.1126, 0.3743, 0.0453], ["P", 0.3866, 0.1155, 0.0376], ["P", 0.1168, 0.8771, 0.0437], ["P", 0.3901, 0.6218, 0.0393], ["P", 0.6078, 0.3712, 0.043], ["P", 0.8988, 0.1242, 0.0432], ["P", 0.6019, 0.8695, 0.0498], ["P", 0.8814, 0.6187, 0.0441], ["Ga", 0.0235, 0.2451, 0.9943], ["In", 0.2296, 0.0065, 0.9916], ["Ga", 0.0112, 0.7385, 0.0039], ["In", 0.2304, 0.5117, 0.9988], ["Ga", 0.5275, 0.2219, 0.9946], ["In", 0.7355, 0.0034, 0.0138], ["Ga", 0.5078, 0.755, 0.9965], ["In", 0.7178, 0.5237, 0.0009], ["O", 0.5949, 0.4103, 0.7489], ["O", 0.1193, 0.0753, 0.7473], ["Hf", 0.1076, 0.0835, 0.9], ["O", 0.1175, 0.2911, 0.7907], ["O", 0.577, 0.203, 0.8093], ["Hf", 0.3299, 0.5754, 0.8668], ["O", 0.2251, 0.392, 0.7149], ["O", 0.6503, 0.689, 0.9751], ["O", 0.6667, 0.0653, 0.469], ["O", 0.4426, 0.1778, 0.5229], ["Hf", 0.2891, 0.4895, 0.5394], ["Hf", 0.8118, 0.836, 0.7352], ["Hf", 0.0274, 0.1835, 0.618], ["O", 0.2289, 0.6881, 0.9028], ["O", 0.7494, 0.931, 0.9514], ["Hf", 0.5154, 0.3862, 0.8024], ["O", 0.4405, 0.2966, 0.8615], ["Hf", 0.4091, 0.7512, 0.7984], ["Hf", 0.2379, 0.2335, 0.7526], ["Hf", 0.5681, 0.3772, 0.906], ["O", 0.6666, 0.8085, 0.7051], ["Hf", 0.0474, 0.6778, 0.7986], ["O", 0.9154, 0.3252, 0.9626], ["Hf", 0.5162, 0.5515, 0.618], ["Hf", 0.3406, 0.0649, 0.646], ["Hf", 0.7404, 0.236, 0.8363], ["O", 0.7114, 0.2512, 0.9018], ["Hf", 0.0592, 0.3761, 0.8419], ["O", 0.3547, 0.3527, 0.7766], ["O", 0.192, 0.3416, 0.5138], ["O", 0.6239, 0.3075, 0.589], ["O", 0.076, 0.8596, 0.7686], ["O", 0.1088, 0.6343, 0.9755], ["Hf", 0.6705, 0.1596, 0.6177], ["O", 0.2164, 0.1809, 0.6248], ["O", 0.4663, 0.9147, 0.4989], ["O", 0.2338, 0.4288, 0.8575], ["O", 0.868, 0.1617, 0.5087], ["Hf", 0.1628, 0.9736, 0.5411], ["O", 0.7151, 0.7894, 0.8782], ["O", 0.4281, 0.5512, 0.8085], ["O", 0.4334, 0.4911, 0.9058], ["O", 0.9094, 0.9205, 0.4811], ["Hf", 0.4304, 0.1232, 0.8427], ["O", 0.0274, 0.4835, 0.8991], ["O", 0.1558, 0.7666, 0.6858], ["Hf", 0.5832, 0.3788, 0.6884], ["Hf", 0.7703, 0.0913, 0.9224], ["Hf", 0.059, 0.4639, 0.6036], ["O", 0.9078, 0.6923, 0.7494], ["O", 0.6466, 0.5066, 0.6536], ["O", 0.991, 0.3255, 0.5725], ["O", 0.6941, 0.9872, 0.6452], ["O", 0.0752, 0.8506, 0.5705], ["Hf", 0.062, 0.7149, 0.5296], ["Hf", 0.5358, 0.3231, 0.5362], ["O", 0.3052, 0.8889, 0.838], ["Hf", 0.2919, 0.3091, 0.904], ["O", 0.4232, 0.8246, 0.9547], ["Hf", 0.0274, 0.2444, 0.5156], ["O", 0.9473, 0.7866, 0.9517], ["O", 0.8873, 0.3339, 0.8584], ["O", 0.6541, 0.0705, 0.5571], ["Hf", 0.2762, 0.5231, 0.7605], ["O", 0.5657, 0.8186, 0.7949], ["O", 0.2393, 0.9601, 0.6813], ["O", 0.6069, 0.6417, 0.5697], ["O", 0.6549, 0.2326, 0.6746], ["O", 0.9044, 0.9933, 0.7283], ["O", 0.4905, 0.1043, 0.6146], ["O", 0.8554, 0.1793, 0.7935], ["O", 0.448, 0.9197, 0.6701], ["O", 0.326, 0.865, 0.7551], ["O", 0.5349, 0.8564, 0.5789], ["O", 0.6471, 0.4035, 0.8462], ["O", 0.6621, 0.3564, 0.499], ["O", 0.0774, 0.0281, 0.8355], ["O", 0.3701, 0.6525, 0.7353], ["O", 0.8988, 0.6632, 0.5411], ["Hf", 0.5937, 0.8357, 0.648], ["O", 0.3069, 0.9944, 0.5771], ["O", 0.0198, 0.0227, 0.6494], ["Hf", 0.3309, 0.8346, 0.9019], ["O", 0.3207, 0.1097, 0.7922], ["O", 0.1203, 0.5914, 0.7402], ["O", 0.0733, 0.3366, 0.6496], ["O", 0.8372, 0.912, 0.5676], ["O", 0.01, 0.5171, 0.8112], ["O", 0.4045, 0.4187, 0.4869], ["O", 0.4304, 0.7252, 0.8632], ["Hf", 0.0731, 0.9392, 0.7021], ["O", 0.3344, 0.1935, 0.6926], ["Hf", 0.5076, 0.7457, 0.5254], ["O", 0.6933, 0.4514, 0.9414], ["Hf", 0.7618, 0.7431, 0.5639], ["O", 0.4679, 0.2735, 0.9438], ["O", 0.4589, 0.6954, 0.6493], ["O", 0.9385, 0.0851, 0.9168], ["Hf", 0.7724, 0.7578, 0.9348], ["O", 0.9912, 0.572, 0.6451], ["O", 0.1033, 0.6143, 0.4741], ["Hf", 0.8631, 0.417, 0.915], ["O", 0.2304, 0.6479, 0.8092], ["O", 0.2424, 0.3899, 0.9536], ["O", 0.2361, 0.4388, 0.6033], ["O", 0.6924, 0.8164, 0.5103], ["O", 0.1798, 0.8353, 0.4997], ["O", 0.1122, 0.0941, 0.4848], ["O", 0.1271, 0.1438, 0.9666], ["Hf", 0.2631, 0.3344, 0.6569], ["Hf", 0.8578, 0.9431, 0.629], ["Hf", 0.6624, 0.9036, 0.8378], ["Hf", 0.7804, 0.0091, 0.5137], ["O", 0.4307, 0.4167, 0.6573], ["O", 0.3593, 0.6514, 0.527], ["O", 0.018, 0.7318, 0.8572], ["O", 0.12, 0.2531, 0.8877], ["O", 0.5774, 0.6363, 0.477], ["O", 0.947, 0.3691, 0.4775], ["O", 0.747, 0.0607, 0.8601], ["O", 0.4421, 0.4541, 0.5685], ["O", 0.8515, 0.1307, 0.6154], ["O", 0.3038, 0.1269, 0.8878], ["Hf", 0.017, 0.6622, 0.6962], ["O", 0.0657, 0.1119, 0.5625], ["O", 0.66, 0.1376, 0.9769], ["O", 0.5215, 0.9874, 0.8631], ["O", 0.808, 0.9116, 0.7953], ["O", 0.2032, 0.9427, 0.928], ["O", 0.9295, 0.8233, 0.6811], ["O", 0.8567, 0.6005, 0.9239], ["Hf", 0.3334, 0.7989, 0.6951], ["Hf", 0.2091, 0.9634, 0.7936], ["Hf", 0.0375, 0.6545, 0.9132], ["O", 0.1314, 0.5777, 0.5586], ["Hf", 0.9423, 0.0375, 0.7884], ["Hf", 0.481, 0.0246, 0.5547], ["O", 0.7587, 0.7769, 0.6252]]}, "definitions": "The barrier for holes is the channel's valence edge less the insulator's, and that for electrons is the insulator's conduction edge less the channel's. By our own rule, the glass's valence edge passes over one filled level for every 20 anions, which in oxides usually puts it 0.2 to 0.7 eV under the highest, and with nitrogen can put it further. Its conduction edge passes over up to as many empty levels that are spread over fewer than ten atoms.", "run_times": ["r²SCAN and HSE06 on the channel's crystal in our DFT code (8 atoms): 85 s on 16 vCPUs (Intel Xeon).", "melt, quench and vibrations of the glass with PET-MAD, 6 runs (99 atoms): 858 to 1,550 s each on 4 vCPUs (AMD EPYC, Intel Xeon).", "r²SCAN relaxation of the glass in our DFT code, 6 runs (99 atoms): 121 to 575 s each on 16 vCPUs (AMD EPYC, Intel Xeon).", "levels of the glass in our DFT code, once with HSE06 and twice with dielectric-dependent PBE0, 6 runs (99 atoms): 457 to 883 s each on 16 vCPUs (AMD EPYC, Intel Xeon).", "melt and quench of the insulator on the channel with PET-MAD, 10 runs (226 atoms): 941 to 1,281 s each on 16 vCPUs (AMD EPYC).", "r²SCAN relaxation of the stack in our DFT code, 10 runs (226 atoms): 225 to 646 s each on 16 vCPUs (AMD EPYC, Intel Xeon)."]}